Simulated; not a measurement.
{"material": "InSe on Mo₀.₂₅W₀.₇₅Te₂", "family": "stacked monolayers of unlike semiconductors", "design": {"first": "Mo0.25W0.75Te2", "second": "InSe"}, "what": "The band offsets of one monolayer on another. The barrier for an electron is the second sheet's conduction edge less the first's, and for a hole the first's valence edge less the second's. Where a sheet's two faces are of different elements, the one named last faces the other sheet. A polar sheet's free structure may be given either way up. No sheet's stability was tested. Structures are Cartesian, in Å.", "method": "Each free sheet is relaxed in r²SCAN+rVV10 within its structure type, after a rough relaxation in PBEsol. Its band edges against the vacuum are HSE06's, with r²SCAN's shift by spin–orbit coupling. A slightly strained common cell, relaxed in r²SCAN+rVV10, adds the dipole that joining makes. It stands for a twisted or incommensurate stack, on which the spacing and binding depend. The sheets' mixing of states and screening of each other are left out, as are excitons, and an alloy is one ordered cell. All is in VASP, without spin polarisation.", "check_against_measurements": {"summary": "No barrier for electrons was scored against a measurement in this family. Five between dichalcogenides of Mo, W or Pt were missed by 0.07 eV on average (Baranowski 2017, Li 2021, Catanzaro 2023, Zhao 2024, Zhang 2025). The one that was found for another sheet, from MoS₂ into BN, is converted from two measurements for holes that disagree (Xing 2020, Huberich 2026), and the calculation is 1.3 eV under their mean. The barrier for holes failed its check, mostly through doubtful measurements that it missed by up to 2.8 eV, as from WSe₂ into SnS₂ (Zribi 2019). It was 0.4 to 0.5 eV too small into BN from three dichalcogenides (Ulstrup 2019, Sushko 2020, Magorrian 2022), and 0.4 too large from MoSe₂ into PbI₂ (Xiao 2020). From WS₂ into GaS it is 0.97 eV, against 0.58 for stoichiometric GaS and 0.92 for a sulphur-poor film (Lu 2021). The least change below is a guess from those misses. No binding energy was checked.", "properties": {"barrier for electrons": {"bar": "unchecked", "least_change_taken_as_resolved": "0.6 eV"}}, "failed": {"barrier for holes": "an error in a change of 1.12 eV, against a bar of 0.35 and 1.07 for predicting no change, mostly through three doubtful measurements among nine"}}, "warnings": ["The telluride alloy is in its prismatic form. Grown crystals with over about 8% of W are distorted semimetals instead (Rhodes et al., arXiv:1610.02480)."], "caution": "Some of these results are doubtful; see the notes after them.", "first": {"name": "Mo0.25W0.75Te2", "formula": "MoW3Te8", "structure_type": "trigonal prisms, with the metals ordered in a 2×2 cell", "edges_against_the_facing_vacuum_eV": {"r2SCAN": {"valence": -4.885, "conduction": -3.723}, "HSE06": {"valence": -5.062, "conduction": -3.582}, "HSE06_with_spin_orbit_shift": {"valence": -4.825, "conduction": -3.601}}, "edges_in_this_cell's_zone": ["K", "K"], "gap_eV": 1.223, "least_direct_gap_eV": 1.223, "vacuum_rise_from_far_to_facing_side_eV": -0.0, "before_relaxing": {"symbols": ["Te", "Mo", "Te", "Te", "W", "Te", "Te", "W", "Te", "Te", "W", "Te"], "cell": [[7.1788, 0.0, 0.0], [-3.5894, 6.217023, 0.0], [0.0, 0.0, 17.58497]], "positions": [[0.0, 2.072341, 7.0], [0.0, 0.0, 8.792485], [0.0, 2.072341, 10.58497], [-1.7947, 5.180853, 7.0], [-1.7947, 3.108512, 8.792485], [-1.7947, 5.180853, 10.58497], [3.5894, 2.072341, 7.0], [3.5894, 0.0, 8.792485], [3.5894, 2.072341, 10.58497], [1.7947, 5.180853, 7.0], [1.7947, 3.108512, 8.792485], [1.7947, 5.180853, 10.58497]]}, "relaxed": {"symbols": ["Te", "Mo", "Te", "Te", "W", "Te", "Te", "W", "Te", "Te", "W", "Te"], "cell": [[7.085691, 0.0, 0.0], [-3.542846, 6.136389, 0.0], [0.0, 0.0, 17.596653]], "positions": [[-0.0, 2.044153, 7.0], [-0.0, 0.0, 8.798326], [-0.0, 2.044153, 10.596653], [-1.772557, 5.114312, 7.0], [-1.767593, 3.070406, 8.798326], [-1.772557, 5.114312, 10.596653], [3.542846, 2.045463, 7.002985], [-0.0, 6.131966, 8.798326], [3.542846, 2.045463, 10.593668], [1.772557, 5.114312, 7.0], [1.767593, 3.070406, 8.798326], [1.772557, 5.114312, 10.596653]]}}, "second": {"name": "InSe", "formula": "InSe", "structure_type": "like GaSe, with pairs of bonded cations", "edges_against_the_facing_vacuum_eV": {"r2SCAN": {"valence": -6.247, "conduction": -4.191}, "HSE06": {"valence": -6.51, "conduction": -4.098}, "HSE06_with_spin_orbit_shift": {"valence": -6.481, "conduction": -4.092}}, "edges_in_this_cell's_zone": ["0.26 Å⁻¹ from Γ", "Γ"], "gap_eV": 2.388, "least_direct_gap_eV": 2.426, "vacuum_rise_from_far_to_facing_side_eV": 0.0, "before_relaxing": {"symbols": ["Se", "In", "In", "Se"], "cell": [[4.0348, 0.0, 0.0], [-2.0174, 3.494239, 0.0], [0.0, 0.0, 19.238218]], "positions": [[0.0, 2.329493, 7.0], [0.0, 0.0, 8.199109], [0.0, 0.0, 11.039109], [0.0, 2.329493, 12.238218]]}, "relaxed": {"symbols": ["Se", "In", "In", "Se"], "cell": [[4.011502, 0.0, 0.0], [-2.005751, 3.474063, 0.0], [0.0, 0.0, 19.338105]], "positions": [[-0.0, 2.316042, 7.0], [-0.0, 0.0, 8.276036], [-0.0, 0.0, 11.062069], [-0.0, 2.316042, 12.338105]]}}, "alignment": "type II, with electrons in InSe and holes in Mo₀.₂₅W₀.₇₅Te₂, 0.81 eV apart", "barriers_from_first_into_second_eV": {"electron": -0.417, "hole": 1.582}, "stack": {"principal_strains": [[0.0104, 0.0104], [-0.0101, -0.0101]], "spacing_A": 3.678, "rigid_binding_meV_per_A2": 14.23, "rise_of_second_sheet_by_the_dipole_eV": 0.074, "before_relaxing": {"symbols": ["Te", "Mo", "Te", "Te", "W", "Te", "Te", "W", "Te", "Te", "W", "Te", "Te", "Mo", "Te", "Te", "W", "Te", "Te", "W", "Te", "Te", "W", "Te", "Te", "Mo", "Te", "Te", "W", "Te", "Te", "W", "Te", "Te", "W", "Te", "Te", "Mo", "Te", "Te", "W", "Te", "Te", "W", "Te", "Te", "W", "Te", "Se", "In", "In", "Se", "Se", "In", "In", "Se", "Se", "In", "In", "Se", "Se", "In", "In", "Se", "Se", "In", "In", "Se", "Se", "In", "In", "Se", "Se", "In", "In", "Se", "Se", "In", "In", "Se", "Se", "In", "In", "Se", "Se", "In", "In", "Se", "Se", "In", "In", "Se", "Se", "In", "In", "Se", "Se", "In", "In", "Se"], "cell": [[14.318275, 0.0, 0.0], [-7.159138, 12.399991, 0.0], [0.0, 0.0, 26.363758]], "positions": [[0.0, 2.065342, 7.0], [0.0, 0.0, 8.798326], [0.0, 2.065342, 10.596653], [-1.79093, 5.167324, 7.0], [-1.785915, 3.102232, 8.798326], [-1.79093, 5.167324, 10.596653], [3.57957, 2.066665, 7.002985], [1e-06, 6.195527, 8.798326], [3.57957, 2.066665, 10.593668], [1.790931, 5.167324, 7.0], [1.785915, 3.102232, 8.798326], [1.790931, 5.167324, 10.596653], [-3.579569, 8.265337, 7.0], [-3.579569, 6.199995, 8.798326], [-3.579569, 8.265337, 10.596653], [-5.370499, 11.367319, 7.0], [-5.365483, 9.302227, 8.798326], [-5.370499, 11.367319, 10.596653], [1e-06, 8.266661, 7.002985], [-3.579568, 12.395522, 8.798326], [1e-06, 8.266661, 10.593668], [-1.788638, 11.367319, 7.0], [-1.793653, 9.302227, 8.798326], [-1.788638, 11.367319, 10.596653], [7.159138, 2.065342, 7.0], [7.159138, 0.0, 8.798326], [7.159138, 2.065342, 10.596653], [5.368208, 5.167324, 7.0], [5.373223, 3.102232, 8.798326], [5.368208, 5.167324, 10.596653], [10.738707, 2.066665, 7.002985], [7.159138, 6.195527, 8.798326], [10.738707, 2.066665, 10.593668], [8.950069, 5.167324, 7.0], [8.945053, 3.102232, 8.798326], [8.950069, 5.167324, 10.596653], [3.579569, 8.265337, 7.0], [3.579569, 6.199995, 8.798326], [3.579569, 8.265337, 10.596653], [1.788639, 11.367319, 7.0], [1.793654, 9.302227, 8.798326], [1.788639, 11.367319, 10.596653], [7.159138, 8.266661, 7.002985], [3.57957, 12.395522, 8.798326], [7.159138, 8.266661, 10.593668], [5.3705, 11.367319, 7.0], [5.365484, 9.302227, 8.798326], [5.3705, 11.367319, 10.596653], [10.222652, 1.441794, 19.363758], [11.874761, 3.031536, 18.087722], [11.874761, 3.031536, 15.301689], [10.222652, 1.441794, 14.025653], [7.469138, 4.30333, 19.363758], [9.121246, 5.893073, 18.087722], [9.121246, 5.893073, 15.301689], [7.469138, 4.30333, 14.025653], [6.367732, 0.487948, 19.363758], [8.019841, 2.077691, 18.087722], [8.019841, 2.077691, 15.301689], [6.367732, 0.487948, 14.025653], [4.715623, 7.164867, 19.363758], [6.367732, 8.754609, 18.087722], [6.367732, 8.754609, 15.301689], [4.715623, 7.164867, 14.025653], [3.614217, 3.349485, 19.363758], [5.266326, 4.939227, 18.087722], [5.266326, 4.939227, 15.301689], [3.614217, 3.349485, 14.025653], [-4.646326, 11.934094, 19.363758], [4.16492, 1.123845, 18.087722], [4.16492, 1.123845, 15.301689], [-4.646326, 11.934094, 14.025653], [1.962109, 10.026403, 19.363758], [3.614218, 11.616145, 18.087722], [3.614218, 11.616145, 15.301689], [1.962109, 10.026403, 14.025653], [0.860703, 6.211021, 19.363758], [2.512812, 7.800764, 18.087722], [2.512812, 7.800764, 15.301689], [0.860703, 6.211021, 14.025653], [-0.240703, 2.395639, 19.363758], [1.411406, 3.985382, 18.087722], [1.411406, 3.985382, 15.301689], [-0.240703, 2.395639, 14.025653], [5.817029, 10.980248, 19.363758], [0.31, 0.17, 18.087722], [0.31, 0.17, 15.301689], [5.817029, 10.980248, 14.025653], [-1.892811, 9.072557, 19.363758], [-0.240703, 10.6623, 18.087722], [-0.240703, 10.6623, 15.301689], [-1.892811, 9.072557, 14.025653], [11.324058, 5.257176, 19.363758], [-1.342109, 6.846918, 18.087722], [-1.342109, 6.846918, 15.301689], [11.324058, 5.257176, 14.025653], [8.570544, 8.118712, 19.363758], [-4.095623, 9.708454, 18.087722], [-4.095623, 9.708454, 15.301689], [8.570544, 8.118712, 14.025653]]}, "relaxed": {"symbols": ["Te", "Mo", "Te", "Te", "W", "Te", "Te", "W", "Te", "Te", "W", "Te", "Te", "Mo", "Te", "Te", "W", "Te", "Te", "W", "Te", "Te", "W", "Te", "Te", "Mo", "Te", "Te", "W", "Te", "Te", "W", "Te", "Te", "W", "Te", "Te", "Mo", "Te", "Te", "W", "Te", "Te", "W", "Te", "Te", "W", "Te", "Se", "In", "In", "Se", "Se", "In", "In", "Se", "Se", "In", "In", "Se", "Se", "In", "In", "Se", "Se", "In", "In", "Se", "Se", "In", "In", "Se", "Se", "In", "In", "Se", "Se", "In", "In", "Se", "Se", "In", "In", "Se", "Se", "In", "In", "Se", "Se", "In", "In", "Se", "Se", "In", "In", "Se", "Se", "In", "In", "Se"], "cell": [[14.318275, 0.0, 0.0], [-7.159138, 12.399991, 0.0], [0.0, 0.0, 26.626568]], "positions": [[0.00135, 2.066141, 7.0], [-0.00083, -0.002261, 8.779987], [0.003158, 2.060752, 10.558819], [-1.78973, 5.169689, 7.004327], [-1.782958, 3.104545, 8.782695], [-1.781976, 5.166169, 10.57335], [3.581575, 2.065716, 7.008552], [0.003706, 6.195639, 8.790896], [3.57896, 2.058559, 10.570163], [1.792221, 5.168332, 7.005156], [1.788936, 3.101392, 8.785831], [1.794327, 5.162224, 10.575932], [-3.578784, 8.265006, 7.006728], [10.74055, 6.200263, 8.792091], [-3.580549, 8.264234, 10.580889], [-5.369224, 11.364815, 7.002484], [-5.366469, 9.298911, 8.789401], [-5.377344, 11.36175, 10.567501], [-0.000103, 8.267375, 7.011186], [-3.580242, 12.391496, 8.789071], [0.001442, 8.267277, 10.578487], [-1.788527, 11.366085, 7.006857], [-1.794534, 9.301565, 8.793723], [-1.791909, 11.364572, 10.581164], [7.158432, 2.06602, 7.006729], [7.156929, 0.00142, 8.792511], [7.161181, 2.067791, 10.580026], [5.368637, 5.167089, 7.007748], [5.374262, 3.102136, 8.793078], [5.368177, 5.165783, 10.582242], [10.737444, 2.068688, 7.00561], [7.15867, 6.194221, 8.793711], [10.744555, 2.07298, 10.561717], [8.94964, 5.168379, 7.006738], [8.944178, 3.105438, 8.790214], [8.953364, 5.169557, 10.579688], [3.577991, 8.265155, 7.006103], [3.580551, 6.200382, 8.793141], [3.575804, 8.269962, 10.578458], [1.786346, 11.367313, 7.00496], [1.792839, 9.305007, 8.792084], [1.787692, 11.374532, 10.57555], [7.1584, 8.264984, 7.009329], [3.576698, 12.398298, 8.784135], [7.152615, 8.268323, 10.572278], [5.36844, 11.366186, 7.000725], [5.362157, 9.302124, 8.787805], [5.364604, 11.372523, 10.56147], [10.221586, 1.441422, 19.625781], [11.872358, 3.030843, 18.330328], [11.871568, 3.033975, 15.553399], [10.219141, 1.43571, 14.258653], [7.467911, 4.30289, 19.626168], [9.120549, 5.892665, 18.331731], [9.118384, 5.892727, 15.550647], [7.467697, 4.301793, 14.246182], [6.368436, 0.488116, 19.625225], [8.017737, 2.079671, 18.329733], [8.01647, 2.07789, 15.55079], [6.369412, 0.4873, 14.246293], [4.715669, 7.16532, 19.626568], [6.368583, 8.754023, 18.329429], [6.370323, 8.749593, 15.551456], [4.71871, 7.162461, 14.2478], [3.614376, 3.349622, 19.625563], [5.264889, 4.941266, 18.328834], [5.268892, 4.93906, 15.549741], [3.614355, 3.355151, 14.251532], [-4.64586, 11.934107, 19.624155], [4.167146, 1.124916, 18.329739], [4.169033, 1.125517, 15.550967], [-4.640129, 11.940048, 14.257037], [1.962488, 10.025474, 19.624901], [3.614404, 11.616146, 18.330303], [3.612717, 11.613462, 15.551846], [1.963906, 10.019792, 14.248694], [0.859438, 6.210966, 19.62511], [2.513166, 7.798141, 18.330219], [2.513552, 7.798919, 15.549227], [0.856173, 6.213125, 14.248181], [-0.241213, 2.396548, 19.624429], [1.411627, 3.986168, 18.330331], [1.413378, 3.990622, 15.551928], [-0.244028, 2.399557, 14.265616], [5.817073, 10.979315, 19.623827], [0.309372, 0.17048, 18.33194], [0.312021, 0.168652, 15.554652], [5.822576, 10.976046, 14.261468], [-1.893359, 9.072547, 19.625552], [-0.240266, 10.663629, 18.330366], [-0.24143, 10.661503, 15.547722], [-1.892338, 9.074002, 14.244305], [-2.993109, 5.257455, 19.625349], [-1.342995, 6.846669, 18.32942], [-1.34272, 6.848855, 15.548398], [-3.001984, 5.25782, 14.252017], [8.570272, 8.119802, 19.625781], [-4.094323, 9.707527, 18.329626], [-4.093597, 9.706333, 15.549608], [8.574847, 8.119342, 14.248859]]}}, "notes_on_the_results": {"warnings": ["One barrier is too near zero for this method to settle the type of alignment."]}, "run_times": ["r²SCAN+rVV10 relaxation of a free sheet in VASP, on 5×5 k-points (12 atoms): 1,601 s on 16 vCPUs (AMD EPYC).", "r²SCAN and HSE06 bands of a free sheet in VASP, on 6×6 k-points (12 atoms): 385 s on 60 vCPUs (Intel Xeon).", "r²SCAN bands of a free sheet with spin–orbit coupling in VASP, on 6×6 k-points (12 atoms): 180 s on 60 vCPUs (Intel Xeon).", "r²SCAN+rVV10 relaxation of a free sheet in VASP, on 8×8 k-points (4 atoms): 367 s on 16 vCPUs (AMD EPYC).", "r²SCAN and HSE06 bands of a free sheet in VASP, on 12×12 k-points (4 atoms): 353 s on 16 vCPUs (AMD EPYC).", "r²SCAN bands of a free sheet with spin–orbit coupling in VASP, on 24×24 k-points (4 atoms): 667 s on 16 vCPUs (AMD EPYC).", "r²SCAN+rVV10 search for the stack's spacing in VASP, on 2×2 k-points (100 atoms): 3,382 s on 60 vCPUs (AMD EPYC).", "r²SCAN+rVV10 relaxation of the stack in VASP, on 2×2 k-points (100 atoms): 4,462 s on 60 vCPUs (AMD EPYC).", "r²SCAN+rVV10 energy and dipole of the stack in VASP, on 2×2 k-points (100 atoms): 2,882 s on 60 vCPUs (Intel Xeon).", "r²SCAN+rVV10 energy and dipole of the stack's lower sheet in VASP, on 2×2 k-points (48 atoms): 1,036 s on 60 vCPUs (AMD EPYC).", "r²SCAN+rVV10 energy and dipole of the stack's upper sheet in VASP, on 2×2 k-points (52 atoms): 1,553 s on 60 vCPUs (AMD EPYC)."]}